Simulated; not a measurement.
{"formula": "CuInSe2", "space_group": "I-42d", "property": "barrier to an atom's migration", "of": {"atom": "Cu", "mechanism": "interstitial", "path": "the easiest"}, "method": {"name": "r²SCAN in a supercell, on paths from nudged elastic bands in the learned potential PET-MAD", "program": "The DFT code, with UPET 0.3.1 and ASE 3.30 for the paths"}, "notes": ["The barrier is the least energy, above the lowest form of one isolated interstitial, at which the hops that were found join into an endless path. The energy to make the interstitial, its binding to other defects, and zero-point motion are left out.", "The potential's own values, the hops' lengths and the size corrections come from structures that the learned potential PET-MAD relaxed and DFT didn't. The potential was trained on r²SCAN.", "Each energy has its own size correction, for the strain between the defect and its periodic copies, which the potential finds in a cell of 320 atoms.", "Fixed settings of the search for hops, unless a run says otherwise: BFGS relaxes the defect's forms to 0.015 eV/Å or for 150 steps, whichever comes first. A band starts with 5 to 9 images between its ends, and has springs of 1 eV/Å² and the improved tangent. FIRE moves it to 0.3 eV/Å or for 25 steps, and then, with its top image climbing and looser limits for the others, to 0.04 eV/Å or for 80 steps. A band that passes a resting place is split there. A top image that hasn't settled is then moved on its own, by BFGS. A hop is given up if its ends relax to other places, if over 0.12 eV/Å is left on its top image, or if an atom jumps over 2.2 Å between images. In a larger cell BFGS relaxes each form and saddle to 0.01 eV/Å or for 110 steps, with a saddle kept from moving along its band. Any band still running 120 minutes into the search is stopped, and so is any relaxation at 180 minutes.", "Fixed settings of DFT's correction of a hop: it takes up to 10 quasi-Newton steps, which start from the potential's force constants and move no atom over 0.2 Å. They end once the next is predicted to change the energy by under 0.02 eV, or 0.06 after the last that is allowed, and that change is added. A saddle whose first forces reach 0.15 eV/Å (rms) is also tested by a step off it.", "The remaining notes are on the crystal's structure and ground state.", "r²SCAN puts Cu's and Ag's filled d levels too high, so such a compound's gap is typically 0.6 to 1.1 eV too narrow, and can close."], "caution": "Some of these results are doubtful; see the notes after them.", "values": {"barrier_eV": 0.15, "path_crosses_the_crystal": "along a, or along a like direction in a separate row", "hops_calculated_in_DFT": [{"between": "form B and form B", "length_Å": 2.5, "direction": "in the ac plane", "saddle_above_the_lowest_form_eV": 0.15}, {"between": "form B and form C", "atoms_move_by_Å": [2.53, 1.21], "saddle_above_the_lowest_form_eV": 0.26}, {"between": "form B and form C", "atoms_move_by_Å": [1.31, 1.21], "saddle_above_the_lowest_form_eV": 0.26}], "energy_above_the_lowest_form_eV": {"form B": 0.0, "form A": 0.05, "form C": 0.26}, "neighbours_of_the_moving_atom": {"at_the_limiting_saddle": "3 Se at 2.49 to 2.70 Å, 2 In at 2.84 Å and 2 Cu at 2.37 to 2.48 Å", "nearest_other_atom_there": "Se at 3.15 Å", "nearest_Se_there_had_they_not_moved": "2.37 to 2.77 Å"}, "size_correction_in_the_barrier_eV": 0.01, "by_the_learned_potential_alone": {"barrier_eV": 0.24, "energies_along_the_limiting_hop_without_size_correction_eV": [0.02, 0.08, 0.19, 0.24, 0.22, 0.1, 0.03], "limiting_hop_bows_by_Å": 0.6}}, "structure": {"cell": {"a": 5.803, "c": 11.672}, "sites": [["Cu", "4a", 0, 0, 0], ["In", "4b", 0, 0, 0.5], ["Se", "8d", 0.2203, 0.25, 0.125]], "relaxed_in": "r²SCAN", "starting_structure": "a measured one from the Crystallography Open Database"}, "ground_state": {"method": "r²SCAN", "program": "dft", "energy_above_hull_meV_per_atom": 0, "magnetic_order": "none"}, "notes_on_the_results": {"notes": ["The supercell has 64 atoms and repeats every 11.6 Å, with the crystal's lattice held. The interstitial is neutral, since the crystal comes out as a metal. If the real one has a gap, its interstitial may be charged, and have another barrier.", "As the potential relaxes it, without DFT, the interstitial can rest in several forms. Form A is at (0.00, 0.00, 0.74), with 4 Se at 2.56 Å and 3 In at 2.96 to 3.09 Å. Form B, which is 0.02 eV higher, is at (0.10, 0.61, 0.05), with 3 Se at 2.41 Å and 1 In at 2.70 Å. Form C, which is 0.20 eV higher, is a pair of Cu atoms 2.38 Å apart, in place of one on a site of Cu.", "For 1 of the other forms, DFT's energy is that of a structure which the potential relaxed and DFT didn't, since DFT's forces on it were already small. The path also needs 1 other kind of hop, with a lower saddle, which this calculation left to the potential.", "On the potential's interstitial and saddle, r²SCAN found forces of 0.05 eV/Å (rms). Relaxing them in r²SCAN moved atoms by up to 0.15 Å. That took 1 step for the interstitial and 1 step for the saddle.", "No barrier is given for all three directions, since what the learned potential takes for a saddle is, in DFT, lower than the place that it leads from, so the true saddle wasn't found.", "In the supercell the potential has 0.23 eV for the saddle that limits its own easiest path, and on the same structures, with no atom moved, a second potential, PET-OMat, has 0.20 eV.", "The search follows a limited number of forms and hops, and can miss a lower path. Of 17 candidate hops, 14 were followed to a saddle, and 2 of those proved to be several hops in a row."]}, "run_times": {"this_property": ["The learned potential PET-MAD, relaxations and nudged elastic bands for an interstitial's hops (65 atoms, at least 14 paths, minima and saddles relaxed again with 321 atoms): 12 min on 16 vCPUs (AMD EPYC).", "The learned potential PET-MAD, finite-difference Hessian to precondition DFT's steps, 6 runs (65 atoms): 31 to 35 s each on 4 vCPUs (AMD EPYC), summing to 3.4 min.", "r²SCAN single point, 11 runs (65 atoms, 32 k-points): 5.0 to 13 min each on 16 vCPUs, summing to 1.8 h.", "Together these used 33 vCPU-hours."]}}